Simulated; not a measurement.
{"material": "amorphous Si₂Ta₂O₉ on SiGe₃", "family": "amorphous insulators on silicon, germanium and other cubic channels", "design": {"channel": "SiGe3", "host": "Ta", "guest": "Si", "share": 0.5, "nitrogen": 0}, "what": "one periodic stack of amorphous Si₂Ta₂O₉ and SiGe₃(001), with two interfaces", "formula": "Ta20Ge64O106Si44", "method": "A stack is periodic, with two abrupt interfaces on SiGe₃(001), and has no native oxide, interlayer, hydrogen or fixed charge. The insulator has just enough extra anions to take the electrons of the faces' cut bonds. The channel is an unstrained, ordered cell of eight atoms, and not a random alloy. The insulator was melted and quenched between the faces by the learned potential PET-MAD, with every mass set to 25 u, under restraints that keep the channel whole, its back bonds free of anions, the anions apart and the film unpolarised. Then r²SCAN relaxed it for up to about eight steps at one k-point, with the channel's inner planes held, and lined up the two sides by the potentials at their atoms. The insulator's edges are medians over 6 cells of the glass alone, which PET-MAD quenched and r²SCAN relaxed. They are from PBE0 with 1/ε∞ of exact exchange, in one snapshot of PET-MAD's zero-point and 300 K vibrations. The channel's edges are HSE06's at r²SCAN's lattice, with the valence edge raised as spin–orbit coupling raises r²SCAN's. The code is our DFT code, but for the channel's lattice and spin–orbit shift and the glass's ε∞, which are VASP's.", "check_against_measurements": {"summary": "This method failed its check, against internal photoemission from one group on 12 channels and photoemission from seven groups on silicon. Between channels, a change in the insulator's conduction edge over the channel's valence edge was 0.68 eV off (root mean square), where 0.5 was allowed and predicting no change gives 0.70. A change of insulator was 0.69 eV off for electrons, against 0.64, and 0.87 for holes, against 0.92. Without silica, both were about twice as far off as predicting no change. Against internal photoemission, the conduction edges of insulators other than silica lay 0.5 eV too low on silicon, on average, and 0.5 eV too high on germanium. Barriers for holes were 0.7 eV too high on average, and Al₂O₃'s and HfO₂'s on silicon 0.9 to 2.3 eV too high. Nine of the alloy channels weren't compared, SiGe among them. The channel's gap, which the barrier for electrons subtracts, is unchecked, as are the density, the permittivity and the bonds.", "properties": {}}, "caveats": ["The potential feels no long-range field, and it sets where the ions near the interface end up, and so the interface's dipole. Melting eight pairs again in r²SCAN moved their mean barriers by up to 0.7 eV, and the standard errors leave that out.", "A stack has a gap if r²SCAN gives it over 0.3 eV at its one k-point. The others are averaged in, and the mean is unsound if they are the majority.", "By our own rule, a cell is partly crystallised if its cations' strongest Bragg peak is over half a perfect crystal's. Glassy ones have 0.15 to 0.4 of it, and some lie between.", "The hybrid's gaps of these glasses can miss those of real films by about 2 eV either way. Silica's is 9.9 eV against a measured 8.9 (Afanas'ev and Stesmans, 2000)."], "this_stack": {"electron_barrier_ev": 1.493, "hole_barrier_ev": 4.447, "r2scan_gap_at_one_k_point_ev": 1.168}, "mean_of_all_stacks": {"electron_barrier_ev": 1.589, "hole_barrier_ev": 4.35, "percent_with_a_gap": 100.0}, "partly_crystallised": false, "strongest_bragg_peak_of_the_cations": 0.218, "mean_atom_of_the_channel_faces": {"bonds_to_insulator_anions": 2.125, "bonds_to_insulator_cations": 0.0, "bonds_along_the_face": 0.0, "share_with_under_four_bonds": 0.0}, "largest_force_left_ev_angstrom": 0.132, "quench_ps": 13.8, "structure_from_learned_potential": {"lattice_angstrom": [[11.229, 0.0, 0.0], [0.0, 11.229, 0.0], [0.0, 0.0, 32.742]], "sites_fractional": [["Ge", 0.9772, 0.9887, 0.4288], ["Ge", 0.2683, 0.2807, 0.4291], ["Ge", 0.9736, 0.4947, 0.4334], ["Ge", 0.2594, 0.776, 0.4254], ["Ge", 0.4803, 0.9797, 0.4235], ["Ge", 0.7602, 0.2858, 0.4306], ["Ge", 0.4638, 0.494, 0.4306], ["Ge", 0.7654, 0.7712, 0.4243], ["Ge", 0.3627, 0.1241, 0.3858], ["Ge", 0.3649, 0.6289, 0.3834], ["Ge", 0.8669, 0.1353, 0.388], ["Ge", 0.8704, 0.6225, 0.3845], ["Si", 0.122, 0.3884, 0.3889], ["Si", 0.1213, 0.8865, 0.3846], ["Si", 0.6187, 0.3894, 0.3858], ["Si", 0.6256, 0.8792, 0.3823], ["Si", 0.2454, 0.9999, 0.3424], ["Si", 0.2445, 0.4995, 0.3433], ["Si", 0.7512, 0.0047, 0.3435], ["Si", 0.7472, 0.498, 0.3429], ["Ge", 0.0031, 0.2542, 0.3458], ["Ge", 0.0018, 0.751, 0.3441], ["Ge", 0.5026, 0.2505, 0.3451], ["Ge", 0.5007, 0.7497, 0.3429], ["Ge", 0.1264, 0.1236, 0.3001], ["Ge", 0.3736, 0.3764, 0.3001], ["Ge", 0.1264, 0.6236, 0.3001], ["Ge", 0.3736, 0.8764, 0.3001], ["Ge", 0.6264, 0.1236, 0.3001], ["Ge", 0.8736, 0.3764, 0.3001], ["Ge", 0.6264, 0.6236, 0.3001], ["Ge", 0.8736, 0.8764, 0.3001], ["Ge", 0.0014, 0.9986, 0.2563], ["Ge", 0.2486, 0.2514, 0.2563], ["Ge", 0.0014, 0.4986, 0.2563], ["Ge", 0.2486, 0.7514, 0.2563], ["Ge", 0.5014, 0.9986, 0.2563], ["Ge", 0.7486, 0.2514, 0.2563], ["Ge", 0.5014, 0.4986, 0.2563], ["Ge", 0.7486, 0.7514, 0.2563], ["Ge", 0.3736, 0.1236, 0.2134], ["Ge", 0.3736, 0.6236, 0.2134], ["Ge", 0.8736, 0.1236, 0.2134], ["Ge", 0.8736, 0.6236, 0.2134], ["Si", 0.1264, 0.3764, 0.2134], ["Si", 0.1264, 0.8764, 0.2134], ["Si", 0.6264, 0.3764, 0.2134], ["Si", 0.6264, 0.8764, 0.2134], ["Si", 0.2486, 0.9986, 0.1715], ["Si", 0.2486, 0.4986, 0.1715], ["Si", 0.7486, 0.9986, 0.1715], ["Si", 0.7486, 0.4986, 0.1715], ["Ge", 0.0014, 0.2514, 0.1715], ["Ge", 0.0014, 0.7514, 0.1715], ["Ge", 0.5014, 0.2514, 0.1715], ["Ge", 0.5014, 0.7514, 0.1715], ["Ge", 0.1264, 0.1236, 0.1286], ["Ge", 0.3736, 0.3764, 0.1286], ["Ge", 0.1264, 0.6236, 0.1286], ["Ge", 0.3736, 0.8764, 0.1286], ["Ge", 0.6264, 0.1236, 0.1286], ["Ge", 0.8736, 0.3764, 0.1286], ["Ge", 0.6264, 0.6236, 0.1286], ["Ge", 0.8736, 0.8764, 0.1286], ["Ge", 0.9997, 0.9986, 0.084], ["Ge", 0.2529, 0.2499, 0.0857], ["Ge", 0.001, 0.5025, 0.0822], ["Ge", 0.2503, 0.7489, 0.0836], ["Ge", 0.4983, 0.0006, 0.0853], ["Ge", 0.755, 0.2492, 0.0838], ["Ge", 0.5017, 0.4977, 0.0854], ["Ge", 0.7504, 0.7523, 0.0848], ["Ge", 0.3834, 0.1321, 0.0421], ["Ge", 0.3684, 0.6115, 0.0414], ["Ge", 0.8701, 0.1163, 0.0387], ["Ge", 0.8737, 0.6335, 0.0391], ["Si", 0.1367, 0.3772, 0.0434], ["Si", 0.134, 0.8834, 0.0424], ["Si", 0.6376, 0.3846, 0.044], ["Si", 0.6265, 0.8817, 0.0446], ["Si", 0.2401, 0.0278, 0.0029], ["Si", 0.2844, 0.4543, 0.9982], ["Si", 0.7086, 0.0225, 0.9986], ["Si", 0.7277, 0.5287, 0.9997], ["Ge", 0.0315, 0.2297, 0.0049], ["Ge", 0.9992, 0.7728, 0.9986], ["Ge", 0.519, 0.26, 0.0008], ["Ge", 0.5195, 0.7308, 0.0073], ["Ta", 0.7809, 0.9611, 0.832], ["O", 0.5691, 0.523, 0.8133], ["O", 0.3898, 0.3625, 0.9908], ["O", 0.1955, 0.773, 0.547], ["O", 0.74, 0.4177, 0.6905], ["Ta", 0.072, 0.6986, 0.5133], ["O", 0.0758, 0.013, 0.8487], ["O", 0.8568, 0.9117, 0.8845], ["Si", 0.6137, 0.0428, 0.665], ["O", 0.0689, 0.654, 0.9712], ["Si", 0.5296, 0.542, 0.7249], ["O", 0.019, 0.5036, 0.7254], ["Ta", 0.6711, 0.3924, 0.9142], ["O", 0.3654, 0.4109, 0.6579], ["O", 0.198, 0.5675, 0.6874], ["O", 0.7612, 0.3273, 0.7818], ["O", 0.5703, 0.9951, 0.7086], ["O", 0.5807, 0.5259, 0.8969], ["O", 0.8084, 0.0235, 0.5204], ["O", 0.5755, 0.1919, 0.5495], ["Si", 0.6234, 0.6431, 0.4945], ["O", 0.2325, 0.9662, 0.589], ["Si", 0.1476, 0.4509, 0.7124], ["Ta", 0.3693, 0.2608, 0.8634], ["O", 0.5519, 0.5455, 0.675], ["O", 0.1493, 0.3994, 0.6], ["O", 0.9936, 0.2972, 0.9573], ["O", 0.5964, 0.9422, 0.5387], ["O", 0.9202, 0.6439, 0.7771], ["O", 0.4217, 0.8243, 0.576], ["O", 0.6301, 0.6306, 0.9891], ["O", 0.4486, 0.2953, 0.8136], ["O", 0.6157, 0.1266, 0.9903], ["O", 0.3589, 0.9984, 0.7515], ["O", 0.1551, 0.9624, 0.7173], ["Ta", 0.6529, 0.0905, 0.5107], ["O", 0.307, 0.9676, 0.9633], ["O", 0.8229, 0.1752, 0.7089], ["Ta", 0.115, 0.1716, 0.8326], ["O", 0.9607, 0.8229, 0.5202], ["O", 0.2294, 0.4197, 0.7521], ["O", 0.9633, 0.1037, 0.6451], ["O", 0.9229, 0.0889, 0.932], ["O", 0.0655, 0.5721, 0.886], ["O", 0.3339, 0.5292, 0.8205], ["O", 0.0047, 0.0143, 0.5638], ["Si", 0.8716, 0.9523, 0.9307], ["O", 0.4656, 0.7812, 0.9586], ["O", 0.4347, 0.3557, 0.52], ["O", 0.8144, 0.2907, 0.9035], ["O", 0.5161, 0.7345, 0.5077], ["Ta", 0.5274, 0.0141, 0.7646], ["O", 0.154, 0.3389, 0.6819], ["O", 0.5247, 0.8393, 0.7747], ["O", 0.3796, 0.2733, 0.5933], ["O", 0.7462, 0.9573, 0.9564], ["O", 0.9234, 0.926, 0.8007], ["Ta", 0.9835, 0.6004, 0.8298], ["O", 0.3944, 0.5834, 0.7249], ["O", 0.2504, 0.4906, 0.5371], ["O", 0.6079, 0.1916, 0.6709], ["O", 0.405, 0.7463, 0.6598], ["Si", 0.0505, 0.893, 0.8211], ["O", 0.9566, 0.8662, 0.9576], ["O", 0.4177, 0.3383, 0.4267], ["O", 0.141, 0.1229, 0.9878], ["O", 0.2719, 0.593, 0.6105], ["O", 0.0167, 0.0223, 0.4808], ["Ta", 0.249, 0.3066, 0.6321], ["Si", 0.6333, 0.541, 0.5792], ["Si", 0.2308, 0.4481, 0.8001], ["O", 0.0413, 0.752, 0.7176], ["O", 0.3449, 0.5196, 0.4681], ["Si", 0.9609, 0.6362, 0.7295], ["O", 0.7325, 0.7784, 0.8197], ["O", 0.004, 0.5769, 0.4789], ["O", 0.8725, 0.876, 0.4407], ["Si", 0.3158, 0.4176, 0.5015], ["O", 0.0711, 0.8893, 0.6489], ["O", 0.8786, 0.4737, 0.8434], ["Ta", 0.6002, 0.7118, 0.7981], ["O", 0.5884, 0.1948, 0.7569], ["O", 0.7634, 0.4712, 0.9554], ["O", 0.3831, 0.4044, 0.8889], ["O", 0.9235, 0.9571, 0.7065], ["O", 0.6796, 0.5776, 0.5345], ["O", 0.7521, 0.0171, 0.6555], ["O", 0.5807, 0.5407, 0.4639], ["O", 0.3597, 0.9239, 0.5176], ["O", 0.6646, 0.3374, 0.8535], ["O", 0.2231, 0.3253, 0.8263], ["Ta", 0.44, 0.5669, 0.8654], ["Si", 0.4891, 0.3056, 0.5623], ["O", 0.7257, 0.723, 0.4736], ["O", 0.1672, 0.8841, 0.7912], ["Ta", 0.3475, 0.8465, 0.9262], ["Si", 0.0471, 0.8853, 0.6987], ["Ta", 0.5277, 0.7921, 0.6273], ["O", 0.8541, 0.6383, 0.696], ["O", 0.5601, 0.4072, 0.7406], ["Si", 0.9376, 0.2261, 0.9193], ["O", 0.4663, 0.0575, 0.8188], ["O", 0.5424, 0.9637, 0.6313], ["Si", 0.4858, 0.8585, 0.5296], ["Si", 0.2196, 0.988, 0.7607], ["O", 0.8729, 0.3825, 0.4502], ["O", 0.1899, 0.1505, 0.6314], ["O", 0.5751, 0.3117, 0.948], ["O", 0.9917, 0.264, 0.8025], ["Ta", 0.5965, 0.3599, 0.7995], ["O", 0.4106, 0.9331, 0.8837], ["O", 0.1103, 0.5254, 0.807], ["O", 0.3375, 0.655, 0.9018], ["O", 0.0321, 0.7625, 0.8419], ["O", 0.1864, 0.7988, 0.9224], ["Ta", 0.3478, 0.5771, 0.6644], ["O", 0.2367, 0.1644, 0.8753], ["O", 0.1789, 0.1123, 0.783], ["O", 0.4974, 0.7134, 0.8453], ["O", 0.2332, 0.496, 0.9541], ["O", 0.686, 0.9964, 0.7863], ["O", 0.628, 0.6309, 0.7447], ["O", 0.7129, 0.2136, 0.4764], ["O", 0.5541, 0.0368, 0.4679], ["Ta", 0.1646, 0.6264, 0.9254], ["Si", 0.944, 0.9705, 0.5204], ["O", 0.6643, 0.743, 0.656], ["Ta", 0.0874, 0.0242, 0.6143], ["O", 0.4823, 0.1565, 0.8881], ["Si", 0.2877, 0.8742, 0.5579], ["Ta", 0.855, 0.2939, 0.8339], ["Si", 0.1825, 0.5283, 0.5782], ["O", 0.0651, 0.5967, 0.5617], ["O", 0.0054, 0.2467, 0.876], ["Ta", 0.7235, 0.5786, 0.6672], ["O", 0.7456, 0.5403, 0.6124], ["Si", 0.8683, 0.0648, 0.6795], ["O", 0.5716, 0.4114, 0.5818], ["O", 0.6381, 0.9777, 0.8681], ["O", 0.2332, 0.3108, 0.4816], ["O", 0.5473, 0.6478, 0.5948], ["O", 0.3846, 0.8637, 0.4404], ["O", 0.1732, 0.7415, 0.4691], ["Si", 0.5078, 0.0293, 0.8647], ["O", 0.815, 0.1318, 0.8388], ["Ta", 0.6861, 0.2707, 0.7148]]}, "structure_after_r2scan": {"lattice_angstrom": [[11.229, 0.0, 0.0], [0.0, 11.229, 0.0], [0.0, 0.0, 32.742]], "sites_fractional": [["Ge", 0.9904, 0.9852, 0.4266], ["Ge", 0.2645, 0.2882, 0.4223], ["Ge", 0.9694, 0.488, 0.43], ["Ge", 0.2701, 0.7733, 0.4224], ["Ge", 0.4844, 0.9763, 0.4239], ["Ge", 0.7703, 0.2718, 0.4301], ["Ge", 0.495, 0.4918, 0.4238], ["Ge", 0.769, 0.7732, 0.4264], ["Ge", 0.3665, 0.1222, 0.3872], ["Ge", 0.3747, 0.6245, 0.3837], ["Ge", 0.8744, 0.1282, 0.3871], ["Ge", 0.8659, 0.6238, 0.3851], ["Si", 0.1144, 0.3882, 0.3855], ["Si", 0.1287, 0.8818, 0.3834], ["Si", 0.6309, 0.3755, 0.3857], ["Si", 0.6296, 0.8777, 0.3834], ["Si", 0.2493, 0.0008, 0.342], ["Si", 0.2471, 0.5011, 0.343], ["Si", 0.7514, 0.0027, 0.343], ["Si", 0.7481, 0.4974, 0.3425], ["Ge", 0.0009, 0.253, 0.3436], ["Ge", 0.0013, 0.7494, 0.3439], ["Ge", 0.5014, 0.2493, 0.3452], ["Ge", 0.5027, 0.752, 0.3424], ["Ge", 0.1264, 0.1236, 0.3001], ["Ge", 0.3736, 0.3764, 0.3001], ["Ge", 0.1264, 0.6236, 0.3001], ["Ge", 0.3736, 0.8764, 0.3001], ["Ge", 0.6264, 0.1236, 0.3001], ["Ge", 0.8736, 0.3764, 0.3001], ["Ge", 0.6264, 0.6236, 0.3001], ["Ge", 0.8736, 0.8764, 0.3001], ["Ge", 0.0014, 0.9986, 0.2563], ["Ge", 0.2486, 0.2514, 0.2563], ["Ge", 0.0014, 0.4986, 0.2563], ["Ge", 0.2486, 0.7514, 0.2563], ["Ge", 0.5014, 0.9986, 0.2563], ["Ge", 0.7486, 0.2514, 0.2563], ["Ge", 0.5014, 0.4986, 0.2563], ["Ge", 0.7486, 0.7514, 0.2563], ["Ge", 0.3736, 0.1236, 0.2134], ["Ge", 0.3736, 0.6236, 0.2134], ["Ge", 0.8736, 0.1236, 0.2134], ["Ge", 0.8736, 0.6236, 0.2134], ["Si", 0.1264, 0.3764, 0.2134], ["Si", 0.1264, 0.8764, 0.2134], ["Si", 0.6264, 0.3764, 0.2134], ["Si", 0.6264, 0.8764, 0.2134], ["Si", 0.2486, 0.9986, 0.1715], ["Si", 0.2486, 0.4986, 0.1715], ["Si", 0.7486, 0.9986, 0.1715], ["Si", 0.7486, 0.4986, 0.1715], ["Ge", 0.0014, 0.2514, 0.1715], ["Ge", 0.0014, 0.7514, 0.1715], ["Ge", 0.5014, 0.2514, 0.1715], ["Ge", 0.5014, 0.7514, 0.1715], ["Ge", 0.1264, 0.1236, 0.1286], ["Ge", 0.3736, 0.3764, 0.1286], ["Ge", 0.1264, 0.6236, 0.1286], ["Ge", 0.3736, 0.8764, 0.1286], ["Ge", 0.6264, 0.1236, 0.1286], ["Ge", 0.8736, 0.3764, 0.1286], ["Ge", 0.6264, 0.6236, 0.1286], ["Ge", 0.8736, 0.8764, 0.1286], ["Ge", 0.9998, 0.9966, 0.0839], ["Ge", 0.2521, 0.2487, 0.0857], ["Ge", 0.0001, 0.5018, 0.0828], ["Ge", 0.2496, 0.748, 0.084], ["Ge", 0.4975, 0.9996, 0.0855], ["Ge", 0.7549, 0.2486, 0.0839], ["Ge", 0.5011, 0.4974, 0.0856], ["Ge", 0.7494, 0.7506, 0.0851], ["Ge", 0.3779, 0.1261, 0.0412], ["Ge", 0.3656, 0.6092, 0.0412], ["Ge", 0.8685, 0.1139, 0.0383], ["Ge", 0.8676, 0.6265, 0.0387], ["Si", 0.132, 0.3741, 0.0432], ["Si", 0.1304, 0.8767, 0.0414], ["Si", 0.6331, 0.3805, 0.0437], ["Si", 0.6232, 0.877, 0.0445], ["Si", 0.2322, 0.0226, 0.0024], ["Si", 0.2808, 0.4504, 0.9994], ["Si", 0.7058, 0.0185, 0.9998], ["Si", 0.7196, 0.5228, 0.9991], ["Ge", 0.0281, 0.2268, 0.0043], ["Ge", 0.9943, 0.7622, 0.9989], ["Ge", 0.5137, 0.2558, 0.0017], ["Ge", 0.5161, 0.7262, 0.0074], ["Ta", 0.77, 0.9393, 0.8335], ["O", 0.5597, 0.5031, 0.8107], ["O", 0.3859, 0.3598, 0.9898], ["O", 0.2031, 0.7664, 0.5447], ["O", 0.7406, 0.3889, 0.6837], ["Ta", 0.0875, 0.6847, 0.5087], ["O", 0.0667, 0.992, 0.8464], ["O", 0.8477, 0.8979, 0.8859], ["Si", 0.6169, 0.0203, 0.665], ["O", 0.0463, 0.6405, 0.9676], ["Si", 0.5418, 0.5275, 0.7235], ["O", 0.0264, 0.4811, 0.7213], ["Ta", 0.6655, 0.3796, 0.9136], ["O", 0.3789, 0.4, 0.6547], ["O", 0.2082, 0.5525, 0.6852], ["O", 0.754, 0.3012, 0.7806], ["O", 0.5698, 0.9714, 0.708], ["O", 0.5689, 0.5073, 0.8949], ["O", 0.8231, 0.0045, 0.5182], ["O", 0.6064, 0.1675, 0.554], ["Si", 0.6314, 0.6529, 0.4882], ["O", 0.2423, 0.9424, 0.5944], ["Si", 0.1576, 0.4341, 0.7092], ["Ta", 0.36, 0.2415, 0.862], ["O", 0.5659, 0.5321, 0.6735], ["O", 0.1868, 0.3797, 0.5931], ["O", 0.9891, 0.2894, 0.9555], ["O", 0.6083, 0.9253, 0.5407], ["O", 0.9165, 0.6167, 0.7733], ["O", 0.4291, 0.8059, 0.5739], ["O", 0.6243, 0.6255, 0.9874], ["O", 0.4422, 0.2771, 0.8125], ["O", 0.6129, 0.1228, 0.9919], ["O", 0.3529, 0.9778, 0.7508], ["O", 0.1551, 0.9371, 0.7143], ["Ta", 0.6684, 0.0714, 0.5107], ["O", 0.2972, 0.9629, 0.962], ["O", 0.824, 0.1535, 0.7092], ["Ta", 0.1063, 0.1498, 0.8298], ["O", 0.9762, 0.8098, 0.5169], ["O", 0.2347, 0.403, 0.7498], ["O", 0.9674, 0.0823, 0.6458], ["O", 0.9195, 0.0782, 0.9312], ["O", 0.0589, 0.5523, 0.883], ["O", 0.3236, 0.5096, 0.8197], ["O", 0.0176, 0.9988, 0.5617], ["Si", 0.8646, 0.9434, 0.932], ["O", 0.4525, 0.7709, 0.9589], ["O", 0.431, 0.2795, 0.5215], ["O", 0.8096, 0.2774, 0.9022], ["O", 0.5175, 0.7327, 0.5035], ["Ta", 0.5218, 0.9996, 0.7636], ["O", 0.1688, 0.323, 0.6782], ["O", 0.5206, 0.8223, 0.774], ["O", 0.4079, 0.2358, 0.5991], ["O", 0.7393, 0.9543, 0.9569], ["O", 0.9102, 0.9065, 0.8003], ["Ta", 0.9771, 0.5771, 0.8275], ["O", 0.4055, 0.5655, 0.7227], ["O", 0.3114, 0.4785, 0.5361], ["O", 0.6107, 0.1681, 0.6706], ["O", 0.4255, 0.7284, 0.6576], ["Si", 0.0393, 0.8723, 0.8188], ["O", 0.9489, 0.8594, 0.9593], ["O", 0.3901, 0.3684, 0.4062], ["O", 0.1366, 0.1199, 0.9866], ["O", 0.2879, 0.5838, 0.6083], ["O", 0.0316, 0.0146, 0.4792], ["Ta", 0.2667, 0.2853, 0.6298], ["Si", 0.6338, 0.522, 0.5703], ["Si", 0.2249, 0.4267, 0.7981], ["O", 0.0372, 0.7272, 0.7143], ["O", 0.4508, 0.4718, 0.4759], ["Si", 0.96, 0.6093, 0.726], ["O", 0.7237, 0.7607, 0.8212], ["O", 0.0078, 0.5722, 0.4744], ["O", 0.8863, 0.8734, 0.4376], ["Si", 0.3593, 0.3895, 0.5006], ["O", 0.0661, 0.8661, 0.6465], ["O", 0.8705, 0.4535, 0.8412], ["Ta", 0.5926, 0.6949, 0.7979], ["O", 0.5775, 0.1754, 0.7542], ["O", 0.7533, 0.4626, 0.9544], ["O", 0.3691, 0.3848, 0.8878], ["O", 0.9245, 0.9349, 0.7067], ["O", 0.6695, 0.5591, 0.5244], ["O", 0.7556, 0.9943, 0.6561], ["O", 0.6115, 0.598, 0.4435], ["O", 0.3669, 0.9256, 0.5206], ["O", 0.6602, 0.3209, 0.8517], ["O", 0.2166, 0.3017, 0.823], ["Ta", 0.4258, 0.5496, 0.8653], ["Si", 0.5044, 0.2681, 0.5636], ["O", 0.7405, 0.7446, 0.4792], ["O", 0.155, 0.8633, 0.7884], ["Ta", 0.3349, 0.8369, 0.927], ["Si", 0.0451, 0.8611, 0.6962], ["Ta", 0.5414, 0.7735, 0.6226], ["O", 0.8567, 0.6038, 0.691], ["O", 0.5698, 0.3907, 0.738], ["Si", 0.9339, 0.2147, 0.9184], ["O", 0.4574, 0.0392, 0.818], ["O", 0.5493, 0.9442, 0.6298], ["Si", 0.4923, 0.8531, 0.5283], ["Si", 0.2129, 0.966, 0.7586], ["O", 0.8786, 0.3718, 0.4503], ["O", 0.1865, 0.139, 0.6261], ["O", 0.5682, 0.2991, 0.9465], ["O", 0.9808, 0.238, 0.801], ["Ta", 0.5896, 0.3416, 0.7981], ["O", 0.3967, 0.9152, 0.8823], ["O", 0.101, 0.4986, 0.8039], ["O", 0.3254, 0.6375, 0.9007], ["O", 0.0227, 0.7413, 0.8391], ["O", 0.177, 0.782, 0.9239], ["Ta", 0.3588, 0.563, 0.6626], ["O", 0.2284, 0.1427, 0.8725], ["O", 0.1692, 0.0907, 0.7799], ["O", 0.4852, 0.6929, 0.8437], ["O", 0.2244, 0.4896, 0.9555], ["O", 0.6763, 0.9802, 0.7876], ["O", 0.6331, 0.6167, 0.7457], ["O", 0.7208, 0.1962, 0.4756], ["O", 0.5598, 0.0189, 0.4704], ["Ta", 0.1506, 0.6107, 0.9247], ["Si", 0.9595, 0.9555, 0.5174], ["O", 0.682, 0.7174, 0.6479], ["Ta", 0.0903, 0.0044, 0.6133], ["O", 0.473, 0.138, 0.8873], ["Si", 0.2957, 0.8629, 0.5589], ["Ta", 0.8461, 0.2714, 0.8342], ["Si", 0.2202, 0.5108, 0.5722], ["O", 0.1014, 0.5669, 0.5524], ["O", 0.999, 0.23, 0.8741], ["Ta", 0.7316, 0.5504, 0.6583], ["O", 0.7494, 0.5136, 0.6027], ["Si", 0.8712, 0.0438, 0.6799], ["O", 0.5695, 0.3943, 0.574], ["O", 0.6254, 0.9559, 0.8682], ["O", 0.2509, 0.329, 0.4751], ["O", 0.5539, 0.6277, 0.5896], ["O", 0.3859, 0.8645, 0.4417], ["O", 0.1947, 0.7193, 0.4668], ["Si", 0.4956, 0.0098, 0.8642], ["O", 0.8037, 0.1114, 0.8397], ["Ta", 0.6881, 0.2513, 0.7136]]}, "definitions": "The barrier for holes is the channel's valence edge less the insulator's, and that for electrons is the insulator's conduction edge less the channel's. By our own rule, the glass's valence edge passes over one filled level for every 20 anions, which in oxides usually puts it 0.2 to 0.7 eV under the highest, and with nitrogen can put it further. Its conduction edge passes over up to as many empty levels that are spread over fewer than ten atoms.", "run_times": ["r²SCAN and HSE06 on the channel's crystal in our DFT code (8 atoms): 227 s on 16 vCPUs (AMD EPYC).", "melt, quench and vibrations of the glass with PET-MAD, 6 runs (104 atoms): 1,718 to 2,191 s each on 4 vCPUs (AMD EPYC).", "r²SCAN relaxation of the glass in our DFT code, 6 runs (104 atoms): 182 to 539 s each on 16 vCPUs (AMD EPYC, Intel Xeon).", "levels of the glass in our DFT code, once with HSE06 and twice with dielectric-dependent PBE0, 6 runs (104 atoms): 229 to 577 s each on 16 vCPUs (AMD EPYC, Intel Xeon).", "melt and quench of the insulator on the channel with PET-MAD, 10 runs (234 atoms): 808 to 2,080 s each on 16 vCPUs (AMD EPYC).", "r²SCAN relaxation of the stack in our DFT code, 10 runs (234 atoms): 269 to 484 s each on 16 vCPUs (AMD EPYC, Intel Xeon)."]}